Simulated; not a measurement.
{"formula": "Er2(C2O4)(HPO3)2·4H2O", "space_group": "P-1", "property": "infrared spectrum", "method": {"name": "r²SCAN, from the harmonic vibrations at Γ and the Born charges", "program": "our DFT code", "known_error": "In our tests of r²SCAN on 200 measured infrared and Raman lines of 41 crystals, half of the frequencies were within 1.6% and nine in ten within 7%, soft ones worst, but no intensity was compared with a measurement; none of those tests used our PAW files with 4f in the core."}, "notes": ["By symmetry, the optical modes are 45Ag, seen in Raman spectra alone; and 42Au, seen in infrared spectra alone.", "Only a few kinds of bond are examined in naming a mode's motion, so it may also stretch others.", "The lines are at their harmonic, transverse frequencies. Stability away from Γ wasn't calculated. Intensities are areas, averaged over directions and for a mole of the formula as it's written. A relative one has the largest as 100, and is null where symmetry forbids the line. Only the main shares of the kinetic energy are given.", "Harmonic stretches of bonds to H lie several per cent above the real ones.", "The remaining notes are on the crystal's structure and ground state.", "Er is calculated as trivalent, with its 4f electrons held in the core, so their moment and levels are left out. Its PAW file is pslibrary's, regenerated with an added f projector that was set by agreement with VASP.", "The gap in r²SCAN is usually too narrow, but the 4f levels that are left out, above all Pr's and Tb's, can really lie inside a wide gap, and make the real one narrower still."], "values": {"infrared_active_lines": 42, "strongest_line_cm-1": 3412, "its_intensity_km_per_mol": 4656, "total_intensity_km_per_mol": 22836, "highest_polar_longitudinal_frequency_cm-1": 3700, "lines": [{"frequency_cm-1": 66, "symmetry": "Ag", "relative_intensity": null, "raman_active": true, "kinetic_energy": "O 82%"}, {"frequency_cm-1": 71, "symmetry": "Au", "relative_intensity": 0, "raman_active": false, "kinetic_energy": "O 87%", "motion": "shifts H₂O groups"}, {"frequency_cm-1": 96, "symmetry": "Ag", "relative_intensity": null, "raman_active": true, "kinetic_energy": "O 68%, Er 26%"}, {"frequency_cm-1": 105, "symmetry": "Ag", "relative_intensity": null, "raman_active": true, "kinetic_energy": "O 62%, Er 32%"}, {"frequency_cm-1": 112, "symmetry": "Au", "relative_intensity": 0, "raman_active": false, "kinetic_energy": "O 65%, Er 15%"}, {"frequency_cm-1": 112, "symmetry": "Ag", "relative_intensity": null, "raman_active": true, "kinetic_energy": "Er 59%, O 36%"}, {"frequency_cm-1": 124, "symmetry": "Ag", "relative_intensity": null, "raman_active": true, "kinetic_energy": "Er 71%, O 25%"}, {"frequency_cm-1": 125, "symmetry": "Au", "relative_intensity": 0, "raman_active": false, "kinetic_energy": "O 93%", "motion": "shifts H₂O groups"}, {"frequency_cm-1": 127, "symmetry": "Ag", "relative_intensity": null, "raman_active": true, "kinetic_energy": "Er 55%, O 42%"}, {"frequency_cm-1": 137, "symmetry": "Au", "relative_intensity": 1, "raman_active": false, "kinetic_energy": "O 62%"}, {"frequency_cm-1": 139, "symmetry": "Ag", "relative_intensity": null, "raman_active": true, "kinetic_energy": "O 68%, P 15%"}, {"frequency_cm-1": 147, "symmetry": "Au", "relative_intensity": 1, "raman_active": false, "kinetic_energy": "O 66%"}, {"frequency_cm-1": 149, "symmetry": "Ag", "relative_intensity": null, "raman_active": true, "kinetic_energy": "O 72%"}, {"frequency_cm-1": 160, "symmetry": "Au", "relative_intensity": 0, "raman_active": false, "kinetic_energy": "O 84%"}, {"frequency_cm-1": 166, "symmetry": "Ag", "relative_intensity": null, "raman_active": true, "kinetic_energy": "O 90%", "motion": "turns HPO₃ groups"}, {"frequency_cm-1": 167, "symmetry": "Au", "relative_intensity": 2, "raman_active": false, "kinetic_energy": "O 73%"}, {"frequency_cm-1": 181, "symmetry": "Ag", "relative_intensity": null, "raman_active": true, "kinetic_energy": "O 90%"}, {"frequency_cm-1": 182, "symmetry": "Au", "relative_intensity": 2, "raman_active": false, "kinetic_energy": "O 71%"}, {"frequency_cm-1": 190, "symmetry": "Ag", "relative_intensity": null, "raman_active": true, "kinetic_energy": "O 81%", "motion": "shifts H₂O groups"}, {"frequency_cm-1": 192, "symmetry": "Au", "relative_intensity": 4, "raman_active": false, "kinetic_energy": "O 76%"}, {"frequency_cm-1": 208, "symmetry": "Ag", "relative_intensity": null, "raman_active": true, "kinetic_energy": "O 64%, P 17%"}, {"frequency_cm-1": 208, "symmetry": "Au", "relative_intensity": 1, "raman_active": false, "kinetic_energy": "O 65%, P 17%"}, {"frequency_cm-1": 232, "symmetry": "Au", "relative_intensity": 2, "raman_active": false, "kinetic_energy": "O 76%"}, {"frequency_cm-1": 240, "symmetry": "Ag", "relative_intensity": null, "raman_active": true, "kinetic_energy": "O 81%"}, {"frequency_cm-1": 247, "symmetry": "Ag", "relative_intensity": null, "raman_active": true, "kinetic_energy": "O 93%", "motion": "turns HPO₃ groups"}, {"frequency_cm-1": 247, "symmetry": "Au", "relative_intensity": 12, "raman_active": false, "kinetic_energy": "O 58%, Er 27%", "motion": "stretches Er–O"}, {"frequency_cm-1": 263, "symmetry": "Au", "relative_intensity": 3, "raman_active": false, "kinetic_energy": "O 82%", "motion": "stretches Er–O"}, {"frequency_cm-1": 270, "symmetry": "Ag", "relative_intensity": null, "raman_active": true, "kinetic_energy": "O 74%, P 16%", "motion": "stretches Er–O"}, {"frequency_cm-1": 274, "symmetry": "Au", "relative_intensity": 0, "raman_active": false, "kinetic_energy": "O 84%"}, {"frequency_cm-1": 292, "symmetry": "Ag", "relative_intensity": null, "raman_active": true, "kinetic_energy": "O 81%", "motion": "stretches Er–O"}, {"frequency_cm-1": 295, "symmetry": "Ag", "relative_intensity": null, "raman_active": true, "kinetic_energy": "O 86%", "motion": "shifts H₂O groups"}, {"frequency_cm-1": 300, "symmetry": "Au", "relative_intensity": 6, "raman_active": false, "kinetic_energy": "O 89%", "motion": "stretches Er–O"}, {"frequency_cm-1": 346, "symmetry": "Au", "relative_intensity": 14, "raman_active": false, "kinetic_energy": "H 82%, O 16%", "motion": "turns H₂O groups"}, {"frequency_cm-1": 375, "symmetry": "Ag", "relative_intensity": null, "raman_active": true, "kinetic_energy": "O 82%", "motion": "shifts H₂O groups"}, {"frequency_cm-1": 385, "symmetry": "Au", "relative_intensity": 1, "raman_active": false, "kinetic_energy": "O 80%", "motion": "shifts H₂O groups"}, {"frequency_cm-1": 418, "symmetry": "Au", "relative_intensity": 0, "raman_active": false, "kinetic_energy": "O 80%", "motion": "bends HPO₃ groups"}, {"frequency_cm-1": 427, "symmetry": "Au", "relative_intensity": 2, "raman_active": false, "kinetic_energy": "O 90%", "motion": "bends C₂O₄ groups"}, {"frequency_cm-1": 431, "symmetry": "Ag", "relative_intensity": null, "raman_active": true, "kinetic_energy": "H 90%", "motion": "turns H₂O groups"}, {"frequency_cm-1": 458, "symmetry": "Ag", "relative_intensity": null, "raman_active": true, "kinetic_energy": "O 75%", "motion": "bends HPO₃ groups"}, {"frequency_cm-1": 473, "symmetry": "Au", "relative_intensity": 1, "raman_active": false, "kinetic_energy": "C 65%, O 29%", "motion": "bends C₂O₄ groups"}, {"frequency_cm-1": 516, "symmetry": "Ag", "relative_intensity": null, "raman_active": true, "kinetic_energy": "H 54%, O 37%"}, {"frequency_cm-1": 532, "symmetry": "Ag", "relative_intensity": null, "raman_active": true, "kinetic_energy": "O 83%", "motion": "bends C₂O₄ groups"}, {"frequency_cm-1": 533, "symmetry": "Au", "relative_intensity": 9, "raman_active": false, "kinetic_energy": "H 91%", "motion": "turns H₂O groups"}, {"frequency_cm-1": 543, "symmetry": "Au", "relative_intensity": 3, "raman_active": false, "kinetic_energy": "H 89%", "motion": "turns H₂O groups"}, {"frequency_cm-1": 545, "symmetry": "Ag", "relative_intensity": null, "raman_active": true, "kinetic_energy": "O 58%, H 32%", "motion": "bends HPO₃ groups"}, {"frequency_cm-1": 547, "symmetry": "Au", "relative_intensity": 4, "raman_active": false, "kinetic_energy": "O 76%, P 19%", "motion": "bends HPO₃ groups"}, {"frequency_cm-1": 588, "symmetry": "Ag", "relative_intensity": null, "raman_active": true, "kinetic_energy": "H 47%, O 34%, P 19%"}, {"frequency_cm-1": 600, "symmetry": "Au", "relative_intensity": 14, "raman_active": false, "kinetic_energy": "O 56%, P 38%", "motion": "bends HPO₃ groups"}, {"frequency_cm-1": 608, "symmetry": "Ag", "relative_intensity": null, "raman_active": true, "kinetic_energy": "H 48%, O 33%, P 18%"}, {"frequency_cm-1": 626, "symmetry": "Ag", "relative_intensity": null, "raman_active": true, "kinetic_energy": "O 82%, C 17%", "motion": "bends C₂O₄ groups"}, {"frequency_cm-1": 698, "symmetry": "Au", "relative_intensity": 6, "raman_active": false, "kinetic_energy": "H 92%", "motion": "turns H₂O groups"}, {"frequency_cm-1": 712, "symmetry": "Ag", "relative_intensity": null, "raman_active": true, "kinetic_energy": "H 92%", "motion": "turns H₂O groups"}, {"frequency_cm-1": 726, "symmetry": "Au", "relative_intensity": 3, "raman_active": false, "kinetic_energy": "H 92%", "motion": "turns H₂O groups"}, {"frequency_cm-1": 733, "symmetry": "Ag", "relative_intensity": null, "raman_active": true, "kinetic_energy": "H 96%", "motion": "turns H₂O groups"}, {"frequency_cm-1": 795, "symmetry": "Au", "relative_intensity": 1, "raman_active": false, "kinetic_energy": "O 59%, H 21%, C 20%", "motion": "bends C₂O₄ groups"}, {"frequency_cm-1": 831, "symmetry": "Ag", "relative_intensity": null, "raman_active": true, "kinetic_energy": "H 93%", "motion": "turns H₂O groups"}, {"frequency_cm-1": 843, "symmetry": "Au", "relative_intensity": 13, "raman_active": false, "kinetic_energy": "H 77%, O 18%", "motion": "turns H₂O groups"}, {"frequency_cm-1": 856, "symmetry": "Ag", "relative_intensity": null, "raman_active": true, "kinetic_energy": "C 87%", "motion": "bends C₂O₄ groups"}, {"frequency_cm-1": 941, "symmetry": "Ag", "relative_intensity": null, "raman_active": true, "kinetic_energy": "O 74%, C 25%", "motion": "stretches C–C"}, {"frequency_cm-1": 988, "symmetry": "Au", "relative_intensity": 3, "raman_active": false, "kinetic_energy": "O 48%, H 46%"}, {"frequency_cm-1": 994, "symmetry": "Ag", "relative_intensity": null, "raman_active": true, "kinetic_energy": "H 77%, O 22%", "motion": "bends HPO₃ groups"}, {"frequency_cm-1": 999, "symmetry": "Au", "relative_intensity": 15, "raman_active": false, "kinetic_energy": "H 47%, O 31%, P 22%"}, {"frequency_cm-1": 1014, "symmetry": "Ag", "relative_intensity": null, "raman_active": true, "kinetic_energy": "O 71%, P 17%", "motion": "stretches P–O"}, {"frequency_cm-1": 1024, "symmetry": "Au", "relative_intensity": 26, "raman_active": false, "kinetic_energy": "O 70%, P 27%", "motion": "stretches P–O"}, {"frequency_cm-1": 1044, "symmetry": "Ag", "relative_intensity": null, "raman_active": true, "kinetic_energy": "H 92%", "motion": "bends HPO₃ groups"}, {"frequency_cm-1": 1045, "symmetry": "Au", "relative_intensity": 3, "raman_active": false, "kinetic_energy": "H 90%", "motion": "bends HPO₃ groups"}, {"frequency_cm-1": 1065, "symmetry": "Ag", "relative_intensity": null, "raman_active": true, "kinetic_energy": "O 62%, P 35%", "motion": "stretches P–O antisymmetrically"}, {"frequency_cm-1": 1119, "symmetry": "Ag", "relative_intensity": null, "raman_active": true, "kinetic_energy": "O 58%, P 41%", "motion": "stretches P–O antisymmetrically"}, {"frequency_cm-1": 1123, "symmetry": "Au", "relative_intensity": 50, "raman_active": false, "kinetic_energy": "O 58%, P 42%", "motion": "stretches P–O antisymmetrically"}, {"frequency_cm-1": 1367, "symmetry": "Au", "relative_intensity": 8, "raman_active": false, "kinetic_energy": "O 56%, C 44%", "motion": "stretches C–O symmetrically"}, {"frequency_cm-1": 1505, "symmetry": "Ag", "relative_intensity": null, "raman_active": true, "kinetic_energy": "C 67%, O 33%", "motion": "stretches C–O symmetrically"}, {"frequency_cm-1": 1626, "symmetry": "Au", "relative_intensity": 8, "raman_active": false, "kinetic_energy": "H 68%, C 19%", "motion": "bends H₂O groups"}, {"frequency_cm-1": 1631, "symmetry": "Ag", "relative_intensity": null, "raman_active": true, "kinetic_energy": "H 57%, C 30%", "motion": "bends H₂O groups"}, {"frequency_cm-1": 1666, "symmetry": "Au", "relative_intensity": 5, "raman_active": false, "kinetic_energy": "H 93%", "motion": "bends H₂O groups"}, {"frequency_cm-1": 1669, "symmetry": "Ag", "relative_intensity": null, "raman_active": true, "kinetic_energy": "H 92%", "motion": "bends H₂O groups"}, {"frequency_cm-1": 1675, "symmetry": "Ag", "relative_intensity": null, "raman_active": true, "kinetic_energy": "C 45%, H 38%, O 18%", "motion": "stretches C–O antisymmetrically"}, {"frequency_cm-1": 1690, "symmetry": "Au", "relative_intensity": 56, "raman_active": false, "kinetic_energy": "C 51%, H 25%, O 24%", "motion": "stretches C–O antisymmetrically"}, {"frequency_cm-1": 2542, "symmetry": "Ag", "relative_intensity": null, "raman_active": true, "kinetic_energy": "H 97%", "motion": "stretches P–H"}, {"frequency_cm-1": 2543, "symmetry": "Au", "relative_intensity": 3, "raman_active": false, "kinetic_energy": "H 97%", "motion": "stretches P–H"}, {"frequency_cm-1": 3369, "symmetry": "Au", "relative_intensity": 61, "raman_active": false, "kinetic_energy": "H 96%", "motion": "stretches O–H"}, {"frequency_cm-1": 3373, "symmetry": "Ag", "relative_intensity": null, "raman_active": true, "kinetic_energy": "H 95%", "motion": "stretches O–H"}, {"frequency_cm-1": 3412, "symmetry": "Au", "relative_intensity": 100, "raman_active": false, "kinetic_energy": "H 92%", "motion": "stretches O–H antisymmetrically"}, {"frequency_cm-1": 3413, "symmetry": "Ag", "relative_intensity": null, "raman_active": true, "kinetic_energy": "H 93%", "motion": "stretches O–H antisymmetrically"}, {"frequency_cm-1": 3603, "symmetry": "Au", "relative_intensity": 15, "raman_active": false, "kinetic_energy": "H 96%", "motion": "stretches O–H"}, {"frequency_cm-1": 3612, "symmetry": "Ag", "relative_intensity": null, "raman_active": true, "kinetic_energy": "H 96%", "motion": "stretches O–H"}, {"frequency_cm-1": 3687, "symmetry": "Ag", "relative_intensity": null, "raman_active": true, "kinetic_energy": "H 93%", "motion": "stretches O–H antisymmetrically"}, {"frequency_cm-1": 3688, "symmetry": "Au", "relative_intensity": 27, "raman_active": false, "kinetic_energy": "H 93%", "motion": "stretches O–H antisymmetrically"}]}, "structure": {"cell": {"a": 6.395, "b": 6.801, "c": 7.5, "alpha": 110.76, "beta": 94.67, "gamma": 91}, "sites": [["Er", "2i", 0.1228, 0.2211, 0.4338], ["H", "2i", 0.1655, 0.5162, 0.8169], ["H", "2i", 0.275, 0.3202, 0.8519], ["H", "2i", 0.391, 0.7094, 0.2957], ["H", "2i", 0.5465, 0.152, 0.9314], ["H", "2i", 0.5435, 0.7628, 0.8722], ["C", "2i", 0.0646, 0.9074, 0.0011], ["P", "2i", 0.3327, 0.747, 0.4794], ["O", "2i", 0.0597, 0.7553, 0.8448], ["O", "2i", 0.1642, 0.9227, 0.1559], ["O", "2i", 0.1796, 0.5671, 0.4702], ["O", "2i", 0.1987, 0.9428, 0.5371], ["O", "2i", 0.2002, 0.3688, 0.7567], ["O", "2i", 0.4229, 0.212, 0.9926], ["O", "2i", 0.4672, 0.2289, 0.3897]], "relaxed_in": "r²SCAN", "starting_structure": "a measured one from the Crystallography Open Database"}, "ground_state": {"method": "r²SCAN", "program": "our DFT code", "energy_above_hull_meV_per_atom": 114, "magnetic_order_without_4f_moments": "none"}, "notes_on_the_results": {"notes": ["The Born charges, as means over directions and each element's atoms, are 3.83 for Er, 0.42 for H, 1.61 for C, 3.00 for P and −1.51 for O. A line's dipole needn't follow from the mean Born charges, since their principal values run from −0.25 to 1.37 for H, from 0.52 to 3.22 for C, from 1.90 to 3.92 for P and from −2.96 to −0.58 for O."]}, "run_times": {"this_property": ["Our DFT code, r²SCAN DFPT Γ-point phonons, permittivity and Born charges with their ground state (30 atoms, 36 k-points): 10 min on 16 vCPUs (AMD EPYC)."]}}